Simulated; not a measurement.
{"material": "amorphous Al₅₂Zr₂₀Si₁₉Mg₉ oxide", "nominal_atomic_percent": {"Al": 19.62, "Mg": 3.4, "O": 62.26, "Si": 7.17, "Zr": 7.55}, "how_its_cells_were_made": "The learned potential PET-MAD-S 1.6 cooled 6 melts of about 102 atoms (starting temperature 3000 to 3500 K) at 66 to 77 K/ps, with its pressure corrected to DFT's, to 45% of their starting temperature, and then to 300 K in a few ps. VASP, in r²SCAN+rVV10 without spin, then relaxed each glass's atoms and volume at 0 K. Springs kept the hot anions from pairing. So fast a quench leaves more disorder than a real glass has, and the composition may really crystallise or unmix.", "cell": "Number 6 of 6. One cell's values scatter about the glass's.", "atoms_in_the_cell": {"Al": 20, "Mg": 4, "O": 64, "Si": 8, "Zr": 7}, "structure": {"method": "A learned potential's quench, last relaxed in r²SCAN+rVV10 by our DFT code.", "cubic_cell_side_angstrom": 10.543, "positions_angstrom": {"Al": [[7.26, 1.77, 2.16], [6.36, 4.48, 2.14], [3.63, 8.74, 1.79], [3.54, 10.48, 9.84], [4.91, 5.19, 8.83], [5.09, 6.89, 2.98], [3.36, 5.67, 0.54], [2.55, 2.75, 6.38], [6.23, 9.3, 1.1], [8.86, 7.45, 2.18], [5.25, 1.26, 5.36], [0.58, 9.35, 2.68], [3.45, 8.01, 5.89], [6.8, 2.6, 7.77], [8.46, 0.92, 10.21], [3.08, 0.23, 7.25], [2.7, 7.74, 8.62], [8.95, 3.81, 0.94], [7.1, 6.18, 0.17], [7.07, 5.51, 7.34]], "Mg": [[0.49, 9.81, 9.14], [10.3, 4.99, 3.89], [2.41, 0.19, 4.21], [9.72, 7.41, 7.03]], "O": [[9.48, 0.94, 5.76], [4.75, 0.0, 8.22], [5.38, 3.42, 8.46], [6.74, 1.66, 6.33], [8.65, 2.07, 1.03], [4.93, 4.98, 3.14], [4.29, 0.92, 3.89], [4.64, 4.55, 0.04], [6.89, 5.01, 4.87], [2.68, 4.2, 2.02], [5.61, 2.74, 1.89], [1.16, 2.57, 0.49], [8.56, 9.1, 5.09], [8.82, 6.42, 0.71], [6.63, 5.86, 9.02], [1.99, 1.6, 7.9], [7.27, 4.34, 0.54], [2.89, 9.67, 5.83], [2.3, 1.56, 2.51], [0.2, 5.87, 7.88], [1.15, 7.78, 9.56], [7.03, 9.12, 7.96], [5.49, 2.99, 4.67], [7.71, 3.9, 7.02], [1.6, 5.25, 0.14], [8.79, 9.74, 9.91], [0.44, 9.78, 4.41], [2.27, 4.31, 7.26], [3.7, 6.97, 1.7], [3.89, 1.62, 6.41], [5.72, 9.97, 5.77], [4.61, 8.13, 7.26], [10.37, 9.26, 7.02], [3.12, 3.73, 4.87], [1.9, 0.08, 0.09], [6.47, 7.43, 4.33], [0.74, 5.71, 5.35], [7.23, 1.78, 9.23], [8.08, 6.62, 6.34], [2.56, 9.55, 8.53], [2.34, 7.01, 6.96], [5.28, 5.48, 7.01], [10.04, 1.18, 9.31], [6.82, 8.09, 10.4], [7.7, 3.51, 2.89], [9.87, 4.18, 9.95], [3.99, 6.92, 4.6], [8.84, 6.39, 3.68], [10.42, 4.3, 2.01], [3.98, 1.56, 10.3], [4.43, 9.39, 0.36], [1.39, 1.87, 5.28], [7.22, 1.01, 3.77], [5.24, 8.79, 2.63], [6.73, 0.48, 0.93], [7.75, 8.85, 2.27], [8.89, 7.42, 8.82], [10.5, 7.89, 2.07], [10.37, 3.05, 7.06], [6.43, 6.3, 1.83], [2.34, 9.36, 2.7], [9.64, 3.25, 4.63], [0.09, 0.3, 1.87], [3.66, 6.45, 9.38]], "Si": [[1.37, 1.06, 1.27], [9.91, 9.9, 5.6], [7.87, 8.61, 9.25], [5.56, 9.43, 7.34], [1.29, 4.04, 1.24], [10.42, 2.26, 5.66], [7.64, 6.44, 4.78], [1.39, 5.62, 6.79]], "Zr": [[6.93, 9.52, 4.06], [0.52, 2.72, 8.85], [4.64, 4.97, 5.17], [5.55, 2.56, 10.33], [3.87, 2.76, 3.13], [10.4, 6.3, 9.89], [7.58, 3.0, 4.97]]}}, "density": {"method": "The volume that VASP's r²SCAN+rVV10 gave after the learned potential's quench.", "known_error": "It was 4% from the measured density (root mean square) in 45 oxide glasses and dense films.", "g_per_cm3": 3.58}, "thermal_conductivity": {"method": "Calculated by the harmonic theory of Allen and Feldman, in r²SCAN+rVV10 without spin, by our plane-wave PAW DFT code. That relaxed the cell's atoms again at its volume, to 0.003 eV/Å, and found its force constants by perturbation theory, at 500 eV and Γ. They were interpolated to 4×4×4 wavevectors, with the long-ranged forces of the Born charges. A mode's diffusivity sums its couplings to the others by the heat flux, and we gave that sum's delta function a Gaussian's standard deviation of 1.4 meV, which is four spacings of the lower half of the modes. The modes have Bose–Einstein statistics, and the structure is frozen at every temperature. Anharmonicity, the long free paths of sound waves, any electrons' heat and a film's interfaces are left out.", "known_error": "It usually reads low, and it failed its check on films. For about 55 bulk oxide glasses at room temperature, it gave a median 0.8 of the measured value, and 0.65 to 1.1 for eight in ten. About a quarter of those were measured as diffusivities, which we multiplied by our own heat capacities. For 19 oxide and nitride films the median was 0.8 too, but that range was 0.5 to 1.6, and it predicted the changes between one laboratory's films no better than assuming none. In–Zn and In–Ga–Zn oxides read 0.45 to 0.75, and no oxide of Hf or Zr could be checked. Other temperatures are nearly unchecked, and the cold values can be much lower still, as Si₃N₄'s was at 100 K.", "at_300_k_w_per_m_k": 1.13, "along_x_y_and_z_at_300_k_w_per_m_k": [0.971, 1.25, 1.16], "by_temperature_w_per_m_k": {"100 K": 0.47, "150 K": 0.715, "200 K": 0.898, "250 K": 1.03, "300 K": 1.13, "400 K": 1.25, "500 K": 1.33, "600 K": 1.37}}, "dielectric_response": {"method": "Perturbation theory in r²SCAN+rVV10 by our DFT code, on a shifted 2×2×2 mesh, with the ions' part from the harmonic modes at Γ. One soft mode can dominate that part in a cell.", "known_error": "These weren't themselves checked against measurements. In 356 oxide cells both constants were a median 2% above those of a method in VASP, whose static constant erred by about 25% against measured oxides. That one was 1.6 to 1.8 times too high for five of nine films with much La or Zr, and only 0.4 to 0.6 of the four highest measured constants, those of Nb₂O₅, SrTa₂O₆, LaLuO₃ and a bismuth borate.", "electronic_dielectric_constant": 3.09, "static_dielectric_constant": 11.9, "mean_born_charges_e": {"Al": 2.85, "Mg": 2.2, "O": -1.94, "Si": 3.29, "Zr": 4.61}}, "run_times": ["r²SCAN+rVV10 relaxation, perturbation theory with a field and Allen–Feldman sums in our DFT code (103 atoms): 367 s on 16 vCPUs (AMD EPYC)."]}